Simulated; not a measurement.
{"formula": "Sr2RuO5", "space_group": "Pnma", "property": "barrier to an ion's migration", "of": {"ion": "Sr", "charge": 2, "mechanism": "vacancy", "path": "the easiest that leads in all three directions"}, "method": {"name": "r²SCAN in a supercell, on paths from nudged elastic bands in the learned potential PET-OMat", "program": "The DFT code, with UPET 0.3.1 and ASE 3.30 for the paths", "known_error": ""}, "notes": ["The barrier is the least energy, above the lowest form of one isolated vacancy, at which the hops that were found join into one network in three directions. The energy to make the vacancy, its binding to other defects, and zero-point motion are left out.", "The potential's own figures come from structures that the learned potential PET-OMat relaxed and DFT didn't. The potential was trained on PBE, and has no notion of charge.", "An element's sites are numbered in the order in which the structure lists them.", "The search follows a limited number of forms and hops, and can miss a lower path.", "Fixed settings of the search for hops, unless a run says otherwise: BFGS relaxes the defect's forms to 0.015 eV/Å or for 150 steps, whichever comes first. Each hop is first relaxed halfway along, in up to 5 of the roomiest ways past the atoms in between. Only hops that may bear on a barrier, and a few more, get a band, by one of those ways. Another way gets one only if its middle lies below that band's top, so a lower way can be missed. A band starts with 5 to 9 images between its ends, and has springs of 1 eV/Å² and the improved tangent. FIRE moves it to 0.3 eV/Å or for 25 steps, and then, with its top image climbing and looser limits for the others, to 0.04 eV/Å or for 80 steps. A band that passes a resting place is split there. A top image that hasn't settled is then moved on its own, by BFGS. A hop is given up if its ends relax to other places, if over 0.12 eV/Å is left on its top image, or if an atom jumps over 2.2 Å between images. In a larger cell BFGS relaxes each form and saddle to 0.01 eV/Å or for 110 steps, with a saddle kept from moving along its unstable mode, or along its band if none is found. It counts as lost there if its fastest atom's distance to one of its 4 nearest neighbours changes by over 0.3 Å. Any band still running 120 minutes into the search is stopped, and so is any relaxation at 180 minutes.", "Fixed settings of the denser bands in PET-OMat: up to 12 hops that still have no saddle, and may decide the easiest path or the barrier that was asked for, get such bands from two starts, and keep the lower. Those have 7 to 35 images between their ends, whatever number the run has set, and springs of 5 eV/Å². FIRE moves them whole for up to 250 steps, and only then do their top images climb, by BFGS. They are given up 220 minutes into the search, and in this potential the search's other two limits on time are 180 minutes longer than usual.", "Fixed settings of DFT's correction of a hop: it takes up to 10 quasi-Newton steps, which start from the potential's force constants and move no atom over 0.2 Å. They end once the next is predicted to change the energy by under 0.02 eV, or 0.06 after the last that is allowed, and that change is added. A saddle whose first forces reach 0.15 eV/Å (rms) is also tested by a step off it, if any step is left.", "The remaining notes are on the crystal's structure and ground state.", "r²SCAN can choose the wrong magnetic order, or give one to a crystal that really has none."], "caution": "Some of these results are doubtful; see the notes after them.", "structure": {"cell": {"a": 7.058, "b": 5.542, "c": 10.857}, "sites": [["Sr", "4c", 0.0351, 0.25, 0.2062], ["Sr", "4c", 0.3136, 0.25, 0.9167], ["Ru", "4c", 0.3091, 0.25, 0.5638], ["O", "4a", 0, 0, 0], ["O", "4c", 0.2266, 0.25, 0.3971], ["O", "4c", 0.4657, 0.25, 0.6987], ["O", "8d", 0.1504, 0.0056, 0.6144]], "relaxed_in": "r²SCAN", "starting_structure": "a calculated one from the Alexandria database"}, "values": {"barrier_in_all_three_directions_eV": 2.2, "hops_calculated_in_DFT": [{"between": "Sr2 and Sr2", "length_Å": 4.23, "saddle_above_the_lowest_form_eV": 2.2}, {"between": "Sr1 and Sr2", "length_Å": 3.71, "direction": "along ⟨101⟩", "saddle_above_the_lowest_form_eV": 2.29}, {"between": "Sr1 and Sr2", "length_Å": 4.38, "direction": "along ⟨102⟩", "saddle_above_the_lowest_form_eV": 2.7}], "energy_above_the_lowest_form_eV": {"Sr1": 0.0, "Sr2": 0.27}, "neighbours_of_the_moving_ion": {"at_the_limiting_saddle": "4 O at 2.37 to 2.43 Å, 2 more O at 2.85 Å and 2 Ru at 3.09 to 3.15 Å", "nearest_other_atom_there": "Sr at 3.27 Å", "nearest_O_when_it_is_on_its_lattice_site": "10 at 2.58 to 2.79 Å"}, "by_the_learned_potential_alone": {"barrier_in_all_three_directions_without_size_correction_eV": null, "energies_along_the_limiting_hop_without_size_correction_eV": [0.11, 0.21, 0.47, 1.15, 1.84, 1.39, 0.68, 0.29, 0.11], "limiting_hop_bows_by_Å": 0.5}}, "ground_state": {"method": "r²SCAN", "program": "dft", "energy_above_hull_meV_per_atom": 14, "magnetic_order": "antiferromagnetic"}, "notes_on_the_results": {"notes": ["The supercell has 128 atoms and repeats every 12.9 Å, with the crystal's lattice held. The vacancy is made by removing Sr²⁺, against a uniform background charge, so no polaron goes with it. The crystal's gap is too narrow to tell whether the vacancy keeps that charge, or passes some of it to the bands.", "In PET-OMat the perfect supercell is slightly unstable: relaxed from small random shifts, its atoms end up to 0.28 Å from their sites, and its energy falls by 1.3 meV per atom, or 0.16 eV in all. The hops are those of the distorted supercell, with one of each kind standing for the rest.", "As the potential relaxes it in this supercell, without DFT, the vacancy is lowest at Sr1. It is 0.10 eV higher at Sr2.", "The path also needs 2 other kinds of hop, with lower saddles, which this calculation left to the potential.", "The barrier isn't corrected for the strain between the defect and its periodic copies, which is often worth 0.1 eV. The potential's correction, from a cell of 256 atoms (14.1 Å), wasn't applied, since its energies shift there against each other by up to 0.32 eV, which is more than strain would explain, so the cell's size may matter more than usual. With the larger cell's energies, the potential's own barrier would go from 1.84 to 2.11 eV. No elastic band was run there, and its forms and saddles were only relaxed again, so one of them may have turned into another. By a sum over point charges, the charge's interaction with its copies makes the barrier too high by about 0.5 eV divided by the static permittivity, which wasn't calculated.", "The supercell's net moment is 0.0 μB with the vacancy at rest, and 0.0 at the saddle. Each was started from one pattern of spins, and other states of the spins or orbitals, which weren't searched, could shift the barrier.", "On the potential's vacancy and saddle, r²SCAN found forces of 0.32 eV/Å (rms). Relaxing them in r²SCAN moved atoms by up to 0.23 Å. That took 4 steps for the vacancy and 4 steps for the saddle.", "Of 8 candidate hops, the potential has a finished band for 6. The search dropped 1 of the 8 beforehand, for lying over about 5 eV halfway or for sliding to another resting place. With no correction for the cell's size, it has the limiting hop's top at 1.84 eV. The lowest hops that this calculation left to the potential are one from Sr1 to Sr1, of 3.66 Å in the ac plane, with its top at 1.03 eV; one from Sr1 to Sr2, of 3.75 Å, at 1.25 eV; one from Sr1 to Sr2, of 3.94 Å, at 1.57 eV. Those with no finished band include one from Sr2 to Sr2, of 5.05 Å in the ac plane, whose roughly relaxed middle lies at 3.62 eV.", "The easiest path, which crosses the crystal along b, takes 1.24 eV, by a calculation that rests partly on structures which only the potential relaxed.", "The potential's own barrier has no value, since the vacancy's forms shift against each other by 0.32 eV between supercells of 128 and 256 atoms. Taken as they stand, its energies give 1.84 eV in this supercell. To the potential this lattice is squeezed, with a mean pressure of 3.1 GPa, which can shift its own values. PET-OMat takes no spins as input, and learned mostly from parallel ones.", "In the supercell the potential has 1.03 eV for the saddle that limits its own easiest path, and on the same structures, with no atom moved, a second potential, MACE-MPA-0, has 1.13 eV.", "The remaining notes are on the crystal's structure and ground state.", "In its magnetic order, a distortion shifts atoms by up to 0.01 Å, which is averaged out in the structure that is given.", "Without a U, the gap in r²SCAN of a compound with moments on an open d shell can be several times too narrow.", "The ground state leaves out spin–orbit coupling, which is strong on Ru, and can change or remove the moments, and with them the order and any gap."]}, "run_times": {"this_property": ["The learned potential PET-OMat, relaxations and nudged elastic bands for a vacancy's hops, then single points of the smaller cell in MACE-MPA-0 (127 atoms, at least 6 paths, minima and saddles relaxed again with 255 atoms): 7.8 min on 16 vCPUs (Intel Xeon).", "The learned potential PET-OMat, finite-difference Hessian to precondition DFT's steps, 5 runs (127 atoms): 88 to 96 s each on 4 vCPUs (Intel Xeon), summing to 7.7 min.", "r²SCAN single point, 31 runs (127 atoms, 4 k-points, spin-polarised, charged cell): 58 s to 3.0 min each on 16 vCPUs, summing to 43 min.", "Together these used 14 vCPU-hours."]}}